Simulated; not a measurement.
{"formula": "V3MoRh6", "space_group": "P2_1/m", "property": "relaxed structure and formation energy", "method": {"name": "r²SCAN", "program": "dft", "known_error": "On magnetic metals in our tests, it missed measured formation enthalpies by 0.08 eV per atom and volumes by 2% on average. Its competing phases and elements may have used any of our builds. Put on one zero, their energies agreed within 0.13 meV per atom in nine of ten, but about one magnetic run in fifty ended in another state."}, "notes": ["A learned potential took the relaxation's first steps, and DFT finished it. No distortion of lower symmetry was looked for, except any that an order of spins or orbitals brings, so the crystal may be unstable against one.", "The hull is built from a list of measured and predicted phases of these elements, in the same method. Most of those were relaxed by a learned potential and then loosely by DFT, which in a few left the potential's cell as it was.", "In our tests the cohesive energies of 22 transition metals missed by 0.4 eV per atom on average, and a compound carries its elements' errors in proportion.", "The states at the Fermi level are averaged over about 0.1 eV.", "A label such as V1 counts that element's sites, in the structure's order.", "The formation energy is relative to bcc V, bcc Mo and fcc Rh.", "Our list of phases has no other structure of this formula, so none was compared.", "r²SCAN can give a metal moments that are too large, or that the real one lacks, and can choose the wrong order."], "structure": {"cell": {"a": 7.178, "b": 4.313, "c": 9.392, "beta": 109.24}, "sites": [["V", "2e", 0.0871, 0.25, 0.2308], ["V", "2e", 0.3031, 0.25, 0.0296], ["V", "2e", 0.6956, 0.25, 0.6287], ["Mo", "2e", 0.8994, 0.25, 0.4319], ["Rh", "2e", 0.0945, 0.25, 0.735], ["Rh", "2e", 0.3009, 0.25, 0.5307], ["Rh", "2e", 0.4869, 0.25, 0.3247], ["Rh", "2e", 0.4972, 0.25, 0.8331], ["Rh", "2e", 0.6968, 0.25, 0.1287], ["Rh", "2e", 0.8911, 0.25, 0.9293]], "relaxed_in": "r²SCAN", "before_relaxation": {"source": "a calculated one from the Alexandria database", "space_group": "P2_1/m", "cell": {"a": 7.247, "b": 4.352, "c": 9.436, "beta": 109.26}, "sites": [["V", "2e", 0.0843, 0.25, 0.2353], ["V", "2e", 0.2995, 0.25, 0.0335], ["V", "2e", 0.6932, 0.25, 0.6343], ["Mo", "2e", 0.8986, 0.25, 0.4321], ["Rh", "2e", 0.0934, 0.25, 0.7348], ["Rh", "2e", 0.2979, 0.25, 0.5277], ["Rh", "2e", 0.4879, 0.25, 0.3262], ["Rh", "2e", 0.4972, 0.25, 0.8313], ["Rh", "2e", 0.6957, 0.25, 0.1283], ["Rh", "2e", 0.891, 0.25, 0.9283]]}}, "values": {"formation_energy_eV_per_atom": -0.357, "energy_above_hull_meV_per_atom": 30, "cohesive_energy_eV_per_atom": 5.59, "band_gap_eV": 0.0, "states_at_fermi_level_per_eV_per_atom": 0.8, "unenhanced_sommerfeld_coefficient_mJ_per_K2_per_mol_of_atoms": 1.88, "density_g_per_cm3": 10.48, "volume_Å3_per_atom": 13.72, "magnetic_order": "antiferromagnetic", "kind_of_order_is_decided_in_this_method": true, "net_moment_μB_per_formula_unit": 0.0, "dimensions_of_bonding": 3, "is_polar": false, "nearest_neighbours_Å": {"V–Rh": 2.59, "Rh–Rh": 2.64, "V–Mo": 2.66}, "neighbours": {"V1": "8 Rh at 2.59 to 2.73 Å, 1 Mo at 2.66 Å and 3 V (2 at 2.73 and 1 at 2.81 Å) [anticuboctahedron]", "V2": "11 Rh at 2.62 to 2.79 Å and 1 V at 2.81 Å [anticuboctahedron]", "V3": "9 Rh at 2.63 to 2.75 Å, 1 Mo at 2.71 Å and 2 V at 2.73 Å [anticuboctahedron]", "Mo": "2 V at 2.66 and 2.71 Å, 2 Mo at 2.67 Å and 8 Rh at 2.68 to 2.80 Å [anticuboctahedron]", "Rh1 and Rh2": "4 V at 2.59 to 2.73 Å, 3 Mo at 2.68 to 2.73 Å and 5 Rh at 2.69 to 2.78 Å [anticuboctahedron]", "Rh3": "5 V at 2.63 to 2.75 Å, 6 Rh at 2.64 to 2.74 Å and 1 Mo at 2.80 Å [anticuboctahedron]", "Rh4": "8 Rh at 2.64 to 2.73 Å and 4 V (1 at 2.65, 2 at 2.67 and 1 at 2.74 Å) [anticuboctahedron]", "Rh5": "4 V (2 at 2.62, 1 at 2.65 and 1 at 2.67 Å), 7 Rh at 2.65 to 2.74 Å and 1 Mo at 2.74 Å [anticuboctahedron]", "Rh6": "7 V at 2.66 to 2.79 Å and 5 Rh at 2.67 to 2.74 Å [anticuboctahedron]"}, "lowest_mixture_of_other_formulas": [{"formula": "VRh3", "space_group": "P6_3/mmc", "share_of_atoms": 0.618, "formation_energy_eV_per_atom": -0.424, "structure_is_from": "the Materials Project"}, {"formula": "VRh", "space_group": "Cmmm", "share_of_atoms": 0.273, "formation_energy_eV_per_atom": -0.442, "structure_is_from": "the Materials Project"}, {"formula": "VMo11", "space_group": "Immm", "share_of_atoms": 0.109, "formation_energy_eV_per_atom": -0.041, "structure_is_by_analogy": true}], "energy_above_that_mixture_meV_per_atom": 30}, "notes_on_the_results": {"notes": ["The VRh₃ in the mixture lies 9 meV per atom below a measured form, which is in space group Pm-3m (COD 1523066)."]}, "run_times": {"relaxation_and_ground_state": ["The learned potential PET-OMat, first guess at the structure, which DFT may not use (20 atoms): 11 s on 4 vCPUs (Intel Xeon).", "r²SCAN single point (20 atoms, 36 k-points, spin-polarised): 50 s on 4 vCPUs (Intel Xeon).", "r²SCAN single point, 51 runs: from 8 s (20 atoms, 120 k-points, light settings) to 3.7 min (40 atoms, 60 k-points, spin-polarised, light settings) on 16 vCPUs, summing to 52 min.", "r²SCAN relaxation, 3 runs (spin-polarised): from 77 s (40 atoms, 72 k-points, 5 steps) to 91 s (20 atoms, 144 k-points, 6 steps) on 16 vCPUs (Intel Xeon), summing to 4.2 min.", "r²SCAN single point with band energies (40 atoms, 168 k-points, bands at 137 k-points, spin-polarised): 1.8 min on 16 vCPUs (AMD EPYC).", "Together these used 16 vCPU-hours."]}}